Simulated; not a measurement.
{"film": "amorphous In–Ga–Zn oxide (In:Ga:Zn = 1:1:2)", "defect": "one N in place of an O", "series": "N atoms in place of O in amorphous In–Ga–Zn oxide (In:Ga:Zn = 1:1:2), from site to site", "method": "Plane-wave PAW DFT in our DFT code, at the one k-point (¼, ¼, ¼) and at the film's own fixed lattice. r²SCAN found the structures, with the middle of a smooth cutoff at 330 eV in the searches and then at 540 eV. HSE06, DD-PBE0 and HISS are single points at those structures, at 510 eV. DD-PBE0 has 1/ε∞ = 0.28 of exact exchange, by the film's calculated ε∞, and HISS is a double range-separated hybrid. An even number of electrons was relaxed without spin, and then tested for a lower magnetic state in r²SCAN, but not in the hybrids. \"HSE06, relaxed\" is no single point, but has each structure converged again in HSE06. At each charge DFT relaxed starting structures about the site. Where a first round of those gave a form of the wanted sort, with an even number of electrons, a learned potential proposed more. The lowest form of that sort was taken, which needn't be the lowest in the cell. Where hops were searched, it then settled, step by step, into any lower minimum that it reaches with its charge kept, either over less than 0.2 eV or, if that minimum is no hop away, by a way no higher than its lowest hop. The film wasn't annealed about it. At −1 it's the ion N³⁻ at the chosen O's site, or within 2.5 Å of it. At 0 that N has one hole, and at +1 it's bonded to a neighbouring O, wherever the two then lie. A lone N with two holes, or one that is bonded to several O, wasn't searched. A single hole counts as trapped if two atoms have at least 0.45 of its spin in r²SCAN, by Hirshfeld's moments. r²SCAN tends to spread a hole, and to distort the film too little about it. It may find none where a hybrid would, and the hybrids' single points may bind one too weakly. That, or a missed form, would make the correlation energy U too low. A formation energy has the Fermi level at the same method's conduction edge, counts N from ½N₂ and O from ½O₂ at rest, and has Kumagai and Oba's correction for a charge's images. A level (q/q′) is the Fermi level at which those charges' lowest forms tie. Unless they say otherwise, levels are counted from the same method's conduction edge in the perfect cell, with its atoms at rest, so a positive one is in the band. The valence edge is that cell's highest filled level, and a level under it means that the holes would rather be in the band. Two charges' forms may lie at different places, and what is calculated from both then includes the energy of that move. The edges are from a 2×2×2 mesh through Γ. Electrons that spread over more than a quarter of the atoms are the band's, and give no value. Atoms' charges and spins, lengths and harmonic wavenumbers are r²SCAN's, the last with all but the defect's own atoms held. A free energy adds the ideal gases, those atoms' modes and an O₂'s spin states, less the chosen O's three modes for each O of the film that those atoms include or replace, and no other change in the film's vibrations or edges. To see whether the glass itself had relaxed, each of r²SCAN's forms was undone and relaxed, which can miss a gain. A form one hop away wasn't, and may include one. It's the end of a hop that was recorded, and others may end lower. In, Ga and Zn count as bonded to O, F or N within 2.65, 2.35 and 2.5 Å, and to Cl within 0.35 more. Two anions are bonded within 2.1 Å, or 2.3 with Cl. A metal's count of O leaves out an added O₂. Its bond to O is broken or made if it passes that length by 0.15 Å on both sides. Coordinates are in Å from the middle of the defect's anions, or from the O that has most of a lone hole, as are a form's distances to the chosen site and to other forms. The film's change leaves out any atom that is added or taken out, with its bonds.", "film's_making": "The film is modelled by 8 cubic, periodic and stoichiometric cells of 162 atoms, with no surface and no hydrogen of their own. A learned potential cooled each from a melt, at 30 K/ps from 1,900 to 700 K, at no pressure. Most compositions were cooled more slowly, but those like this one then tend to crystallise. r²SCAN relaxed the cells to zero pressure, though a cube keeps a shear stress of about 1 GPa, and aged them: it put a vacancy (neutral, and +2) or a proton at each O, or a hydride beside each metal atom, relaxed, undid that and relaxed again, and kept any form that was over 0.04 eV lower with no O–O or metal–metal bond. A wider search can still find lower ones. A sputtered or ALD film isn't made so, and its structure may differ.", "known_errors": "At 30 sites of ten such defects in three compositions, r²SCAN's search was repeated with up to twice the starts and other random shakes. Of their 55 forms, 51 kept their energy within 0.05 eV. The other four differed by 0.3 to 0.5 eV (20 to 35% of r²SCAN's mean gap), two each way, so a search can miss a lower form. In cells four times as large, relaxed again in r²SCAN at the lower cutoff and with no new search, 55 formation energies moved by 0.13 eV, and 39 levels by 0.12 (root mean squares; both about 9% of that gap). Those of charged added O, of two holes and of two trapped electrons moved by up to 0.5. At the same structures, 16 r²SCAN levels differed in VASP by 0.04 eV, and 47 formation energies by 0.08 (root mean squares; 3 and 6% of that gap). From each method's conduction edge, 27 two-electron levels of added O, and of N, F or Cl in an O's place, lay on average 0.60 eV higher in r²SCAN than in the RPA with G₀W₀'s edge, and 0.42 higher in HSE06 (20 and 14% of G₀W₀'s gap). DD-PBE0's and HISS's differed from the RPA's by 2 and 4% of it (root mean squares).", "lab_check": "No energy or level of this defect in an amorphous film was compared with a measurement, so those and their trends with composition are unchecked. In crystals, the enthalpies of making Zn₃N₂, GaN and InN from their metals' oxides and N₂, with O₂ given off, were compared with measured ones, at 298 K and with r²SCAN's harmonic modes. HSE06's were 8% too low (0.39 eV for each N; a root mean square), which misses our bar of 0.2 eV, DD-PBE0's 8%, r²SCAN's 6% and HISS's 3%. HSE06's changes between metals were off by 22% of the measured changes, within our bar of 50%. In crystalline ZnO, the (0/−1) level's depth under the conduction edge was compared with a measured optical threshold. HSE06's was 45% too shallow (0.95 eV), which misses our bar of 0.3 eV, r²SCAN's 72%, DD-PBE0's 30% and HISS's 27%, though a threshold can overstate a level's depth. There HSE06 puts most of the neutral form's hole on N, as is observed. The level's change between oxides is unchecked. HSE06's gap of amorphous InGaZnO₄ is 21% under measured ones, and DD-PBE0's and HISS's are 8 to 9% over.", "cell": {"atoms": "In18 Ga18 Zn36 O90", "side_Å": 12.61, "film's_density_g/cm³": 5.67}, "site": "cell 3, site 109 (In2Zn2), an O that was chosen at random, apart from its cell's others", "that_O_in_the_perfect_film": {"its_metals_(and_how_many_O_each_has)": "Zn at 1.98 Å (4 O), In at 2.11 Å (5 O), Zn at 2.13 Å (4 O), In at 2.21 Å (6 O)", "Bader_charge_e": -1.29, "electron's_potential_energy_over_the_mean_at_O_eV": -0.21, "atoms_within_3.5_Å_of_it_xyz": "O 0.00 0.00 0.00; Zn 1.14 -1.61 0.16; In -0.31 1.07 1.79; Zn 1.78 1.07 -0.48; In -1.65 -0.29 -1.44; O 1.31 2.31 1.04; O -1.62 1.86 -1.55; O 1.88 -1.51 -1.69; O 2.69 -1.17 1.21; O 1.47 1.63 -2.34; O -3.18 -0.29 0.28; O -1.67 -2.42 -1.56; O -1.65 -0.09 2.93; O 0.39 -3.32 0.47; O -1.93 2.49 1.37; Ga -0.06 2.60 -2.28"}, "cell's_gap_eV": {"r²SCAN": 1.29, "HSE06": 2.4, "DD-PBE0": 3.38, "HISS": 3.33, "HSE06, relaxed": 2.46}, "calculated_static_permittivity_in_the_correction": 11.5, "charges": [{"charge": "+1", "starting_structures": "33, of which 1 shared their charge with a band, or had no bond to hold it", "it_is": "N bonded to an O", "bonds": ["O–N at 1.506 Å"], "its_anions": [{"atom": "O", "its_metals_(and_how_many_O_each_has)": "Ga at 1.92 Å (4 O), Zn at 2.20 Å (6 O)", "Bader_charge_e": -0.88}, {"atom": "N", "its_metals_(and_how_many_O_each_has)": "Zn at 1.95 Å (3 O), In at 2.16 Å (4 O), In at 2.20 Å (5 O)", "Bader_charge_e": -0.85}], "from_the_chosen_site_Å": 1.31, "film's_change": {"furthest_move": "O by 1.90 Å", "move_over_0.5_Å": "4 O and 3 Zn", "bonds_broken": "2 Zn–O", "bonds_made": "5 Zn–O"}, "atoms_within_3.5_Å_xyz": "O -0.20 -0.63 0.36; N 0.20 0.63 -0.36; Zn 2.09 0.22 -0.58; Ga -1.01 -2.11 -0.56; In 0.10 2.13 1.20; In -1.25 0.83 -2.01; Zn -2.07 -0.37 1.48; O -1.31 -1.33 -2.24; O -2.79 0.83 -0.19; O -1.23 1.14 2.52; O 3.05 -0.50 0.87; O -2.24 -2.27 0.80; O 2.41 -0.40 -2.35", "its_own_atoms'_wavenumbers_cm⁻¹": [798, 594, 585, 449, 301, 263], "highest_filled_Kohn–Sham_level,_where_it's_over_the_valence_edge_and_lies_at_the_defect,_from_the_conduction_edge_eV": {"r²SCAN": -1.02, "HSE06": -2.05, "DD-PBE0": -3.02, "HISS": -2.93, "HSE06, relaxed": -2.02}, "formation_energy_eV": {"r²SCAN": 5.24, "HSE06": 5.42, "DD-PBE0": 5.9, "HISS": 6.24, "HSE06, relaxed": 5.47}, "of_which_the_images'_correction_in_r²SCAN_eV": 0.1, "to_add_for_a_free_energy_eV": {"against": "1 bar of N₂ and 0.2 bar of O₂"}}, {"charge": "0", "starting_structures": "7, of which 1 shared their charge with a band, or had no bond to hold it", "its_anions": [{"atom": "N", "its_metals_(and_how_many_O_each_has)": "Zn at 1.96 Å (3 O), In at 2.14 Å (4 O), Zn at 2.19 Å (3 O), In at 2.20 Å (5 O)", "Bader_charge_e": -1.21, "spin": 0.62}], "atoms_with_at_least_0.1_of_the_hole's_spin": [{"atom": "N", "its_metals_(and_how_many_O_each_has)": "Zn at 1.96 Å (3 O), In at 2.14 Å (4 O), Zn at 2.19 Å (3 O), In at 2.20 Å (5 O)", "Bader_charge_e": -1.21, "spin": 0.62, "is_the_defect's_own_atom": true}], "from_the_chosen_site_Å": 0.06, "film's_change": {"furthest_move": "O by 0.17 Å"}, "atoms_within_3.5_Å_xyz": "N 0.00 0.00 0.00; Zn 1.24 -1.51 0.10; In -0.30 1.10 1.81; Zn 1.83 1.11 -0.43; In -1.64 -0.26 -1.45; O 1.35 2.35 1.04; O -1.62 1.92 -1.54; O 2.09 -1.47 -1.71; O 1.45 1.60 -2.28; O -3.21 -0.25 0.27; O 2.76 -1.18 1.22; O 0.45 -3.20 0.43; O -1.63 -2.42 -1.59; O -1.64 -0.05 2.96; O -1.91 2.54 1.39; Ga -0.04 2.63 -2.26", "formation_energy_eV": {"r²SCAN": 4.59, "HSE06": 4.74, "DD-PBE0": 4.76, "HISS": 4.84}}, {"charge": "−1", "starting_structures": "25", "it_is": "a nitride ion", "its_anions": [{"atom": "N", "its_metals_(and_how_many_O_each_has)": "Zn at 1.93 Å (3 O), Zn at 1.99 Å (3 O), In at 2.08 Å (4 O), In at 2.13 Å (5 O)", "Bader_charge_e": -1.52}], "from_the_chosen_site_Å": 0.12, "film's_change": {"furthest_move": "Zn by 0.51 Å", "move_over_0.5_Å": "1 Zn", "bonds_made": "1 In–O"}, "atoms_within_3.5_Å_xyz": "N 0.00 0.00 0.00; Zn 1.07 -1.59 0.19; Zn 1.64 1.04 -0.44; In -0.37 0.99 1.80; In -1.65 -0.31 -1.32; O 1.26 2.35 1.16; O -1.69 1.87 -1.56; O 1.93 -1.60 -1.67; O 2.61 -1.45 1.36; O -3.27 -0.33 0.38; O 1.59 1.92 -2.26; O -1.72 -2.49 -1.54; O 0.38 -3.37 0.48; Ga -0.10 2.62 -2.21; O -0.40 -0.17 -3.42; O -1.99 2.47 1.46", "its_own_atoms'_wavenumbers_cm⁻¹": [630, 598, 448], "highest_filled_Kohn–Sham_level,_where_it's_over_the_valence_edge_and_lies_at_the_defect,_from_the_conduction_edge_eV": {"r²SCAN": -0.74, "HSE06": -1.74, "DD-PBE0": -2.69, "HISS": -2.53, "HSE06, relaxed": -1.8}, "formation_energy_eV": {"r²SCAN": 3.87, "HSE06": 3.69, "DD-PBE0": 3.32, "HISS": 3.6, "HSE06, relaxed": 3.66}, "of_which_the_images'_correction_in_r²SCAN_eV": 0.12, "to_add_for_a_free_energy_eV": {"against": "1 bar of N₂ and 0.2 bar of O₂", "100 °C": -0.04}}], "between_the_charges'_forms_in_r²SCAN_Å": {"+1 and 0": 1.3, "+1 and −1": 1.4, "0 and −1": 0.2}, "levels_from_the_conduction_edge_eV": {"(+1/−1)": {"r²SCAN": -0.68, "HSE06": -0.86, "DD-PBE0": -1.29, "HISS": -1.32, "HSE06, relaxed": -0.9}, "(+1/0)": {"r²SCAN": -0.65, "HSE06": -0.68, "DD-PBE0": -1.14, "HISS": -1.39}, "(0/−1)": {"r²SCAN": -0.72, "HSE06": -1.05, "DD-PBE0": -1.44, "HISS": -1.24}}, "those_levels_over_the_valence_edge_eV": {"(+1/−1)": {"r²SCAN": 0.6, "HSE06": 1.53, "DD-PBE0": 2.09, "HISS": 2.01, "HSE06, relaxed": 1.55}, "(+1/0)": {"r²SCAN": 0.64, "HSE06": 1.71, "DD-PBE0": 2.24, "HISS": 1.94}, "(0/−1)": {"r²SCAN": 0.57, "HSE06": 1.35, "DD-PBE0": 1.95, "HISS": 2.08}}, "correlation_energy_U,_the_second_electron's_level_less_the_first's_eV": {"r²SCAN": -0.07, "HSE06": -0.36, "DD-PBE0": -0.29, "HISS": 0.15}, "stablest_of_these_charges_at_the_conduction_edge,_before_any_hop": {"r²SCAN": "−1", "HSE06": "−1", "DD-PBE0": "−1", "HISS": "−1", "HSE06, relaxed": "−1"}, "those_methods_agree_on_it": true, "formation_energy_of_this_site's_bare_vacancy,_before_any_settling_elsewhere,_by_charge_eV": {"+2": {"r²SCAN": 3.63, "HSE06": 3.9, "DD-PBE0": 4.78, "HISS": 4.97, "HSE06, relaxed": 4.0}, "0": {"r²SCAN": 3.67, "HSE06": 3.49, "DD-PBE0": 3.58, "HISS": 4.02}}, "energy_of_filling_it_from_½N₂,_with_electrons_at_the_conduction_edge_eV": {"from charge 0 to −1": {"r²SCAN": 0.21, "HSE06": 0.19, "DD-PBE0": -0.26, "HISS": -0.41}, "from charge +2 to −1": {"r²SCAN": 0.25, "HSE06": -0.21, "DD-PBE0": -1.46, "HISS": -1.37, "HSE06, relaxed": -0.34}}, "repeats": [{"method": "r²SCAN in VASP 6.6.1, with its usual PAW potentials (In_d, Ga_d, Zn, O and N), at 600 eV and at the same k-point and structures. Where a filled level lies within 0.5 eV of the conduction edge, the lower of a singlet and a triplet is taken. A charged cell's PBEsol start warns of BRMIX, as it begins from neutral atoms. The gases, the alignment, the gap and the edge are VASP's own, the last two from a run at Γ alone.", "cell's_gap_eV": 1.25, "formation_energy_by_charge_eV": {"+1": 5.17, "−1": 3.8}, "level_(+1/−1)_from_the_conduction_edge_eV": -0.68}], "notes": ["At charge 0, relaxing in HSE06 led to another structure, with a move of 0.8 Å, so that has no value."], "note_on_the_runs": "A run of rough relaxations has up to four, with the time of all and the steps of the longest.", "run_times": ["rough r²SCAN relaxations of a search, in our DFT code, 32 runs (162 atoms): 47 to 2,443 s each on 4 vCPUs (AMD EPYC, Intel Xeon).", "relaxations with a learned potential, and not DFT, 2 runs (162 atoms): 6 to 7 s each on one shared H100.", "r²SCAN relaxation and single point, in our DFT code, 4 runs (162 atoms): 146 to 421 s each on 8 vCPUs (AMD EPYC, Intel Xeon).", "single points in HSE06, DD-PBE0, HISS, with the search for lower states, in our DFT code, 3 runs (162 atoms): 42 to 102 s each on one H100.", "HSE06 relaxation and single point, in our DFT code, 3 runs (162 atoms): 26 to 52 s each on one H100.", "r²SCAN force constants by finite differences, in our DFT code, 3 runs (162 atoms): 199 to 532 s each on 8 vCPUs (AMD EPYC, Intel Xeon).", "the molecule N₂ in each method, with its modes, in our DFT code (2 atoms): 185 s on 8 vCPUs (Intel Xeon).", "the molecule O₂ in each method, in our DFT code (2 atoms): 54 s on one H200.", "rough r²SCAN relaxations of a search, in our DFT code (162 atoms): 47 s on 8 vCPUs (AMD EPYC).", "single points in HSE06, DD-PBE0, HISS, with the search for lower states, in our DFT code (162 atoms): 48 s on one H200.", "HSE06 relaxation and single point, in our DFT code (162 atoms): 26 s on one H200.", "single points in r²SCAN, HSE06, DD-PBE0, HISS, with the search for lower states, in our DFT code (162 atoms): 102 s on one H200.", "single points in HSE06, with the search for lower states, in our DFT code (162 atoms): 33 s on one H200."]}